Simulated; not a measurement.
{"formula": "Zn2Ga3Al2", "space_group": "Immm", "property": "Bader charges", "method": {"name": "r²SCAN, with Bader's analysis of the density", "program": "our DFT code", "known_error": "In our tests on over 100 crystals, our DFT code's and VASP's mean charges of an element differed by 0.01 e in the median, and by about 0.3 e at most, in perchlorates, where our DFT code's match a calculation with all the electrons."}, "notes": ["Sites are numbered by element in the order of the structure's list, and are given only where an element's atoms differ by 0.05 e or more.", "A Bader charge is not an oxidation state: in a salt it's usually smaller, and in an alloy it also counts how the atoms share the space.", "Our own script averages the atoms' charges, and gives any maximum of the density on a bond between two like atoms of a non-metal or metalloid to those atoms.", "Electrons between the atoms, as in an electride, count as an atom's unless the density has a maximum there."], "structure": {"cell": {"a": 3.864, "b": 4.139, "c": 15.038}, "sites": [["Zn", "4i", 0, 0, 0.397], ["Ga", "2b", 0, 0.5, 0.5], ["Ga", "4j", 0.5, 0, 0.2618], ["Al", "4i", 0, 0, 0.1203]], "relaxed_in": "r²SCAN", "starting_structure": "a calculated one from the Alexandria database"}, "values": {"mean_charges_e": {"Zn": -0.02, "Ga": -0.6, "Al": 0.93}, "charges_of_unlike_sites_e": {"Ga1": -0.97, "Ga2": -0.42}, "mean_basin_volumes_Å3": {"Zn": 17.0, "Ga": 20.1, "Al": 13.1}}, "ground_state": {"method": "r²SCAN", "program": "our DFT code", "energy_above_hull_meV_per_atom": 100, "magnetic_order": "none"}, "notes_on_the_results": {"notes": ["The remaining notes are on the crystal's structure and ground state.", "The crystal's relaxation began in space group C2/m with 7 atoms in the primitive cell, and ended within 0.03 Å of the higher symmetry of space group Immm."]}, "run_times": {"this_property": ["Our DFT code, r²SCAN single point with Bader charges (7 atoms, 800 k-points): 16 s on 16 vCPUs (AMD EPYC)."]}}